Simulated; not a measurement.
{"formula": "Ru", "space_group": "P6_3/mmc", "property": "phonon-limited electrical resistivity", "method": {"name": "Harmonic phonons and their coupling to the electrons by linear response in r²SCAN, without spin–orbit coupling, and then the Boltzmann equation, whose result our own script scales to the converged plasma energy", "program": "dft", "known_error": "In our tests it gave 0.8 to 1.4 times the measured resistivities of 15 elements, and over twice that of Cd."}, "notes": ["The mesh of phonons stands for a supercell 13 Å wide. The electrons' smearing of 0.4 eV, with which the phonons were calculated, can hide a weak charge-density wave. For the sums over the Fermi surface, the phonons and their coupling were interpolated onto a much denser mesh.", "The resistivity that is given without an axis is the inverse of the conductivity's mean over directions, the mean free path is a mean too, and the plasma energy a root mean square.", "In our tests on 20 superconductors, λ in r²SCAN was typically 1.5 times the value inferred from experiment.", "The remaining notes are on the crystal's structure and ground state.", "A crystal with this formula and space group has been made, but this one began from another, predicted structure, and needn't have the same arrangement of atoms."], "caution": "Some of these results are doubtful; see the notes after them.", "structure": {"cell": {"a": 2.688, "c": 8.652}, "sites": [["Ru", "2a", 0, 0, 0], ["Ru", "2c", "1/3", "2/3", 0.25]], "relaxed_in": "r²SCAN", "starting_structure": "a calculated one from the Alexandria database"}, "values": {"resistivity_300K_microohm_cm": 15, "resistivity_by_axis_300K_microohm_cm": {"a": 14, "c": 16}, "resistivity_rise_300K_percent_per_K": 0.37, "resistivity_77K_microohm_cm": 2.1, "resistivity_of_8nm_wire_along_best_of_three_axes_300K_microohm_cm": 19, "current_weighted_mean_free_path_300K_nm": 3.9, "drude_lifetime_300K_fs": 4.6, "electronic_thermal_conductivity_by_wiedemann_franz_300K_W_per_m_K": 50, "plasma_energy_eV": 8.5, "plasma_energy_by_axis_eV": {"a": 8.8, "c": 8.0}, "root_mean_square_fermi_speed_1e6_m_per_s": 0.6, "states_of_both_spins_at_fermi_level_per_eV_per_atom": 1.05, "electron_phonon_coupling_lambda": 0.89, "transport_electron_phonon_coupling": 0.96, "phonon_energy_below_which_half_of_the_transport_coupling_lies_meV": 18, "phonon_energy_below_which_half_of_the_resistivity_at_77K_lies_meV": 17}, "measured": ["Measured on Ru (hcp, P63/mmc): electron–phonon coupling constant 0.47.", "Measured on Ru (hexagonal, P63/mmc): resistivity 7.3 μΩ cm (273 K).", "Measured on Ru (hexagonal, P63/mmc): resistivity 7.3 μΩ cm (single crystal, in the basal plane, 298 K).", "Measured on Ru (hcp, P63/mmc): resistivity 5.92 μΩ cm (single crystal, along c, 300 K).", "Measured on Ru (hcp, P63/mmc): resistivity 7.64 μΩ cm (273 K).", "Measured on Ru (cph, P63/mmc): resistivity 7.29 μΩ cm (single crystal, in the basal plane, 293.15 K)."], "ground_state": {"method": "r²SCAN", "program": "dft", "energy_above_hull_meV_per_atom": 89, "magnetic_order": "none"}, "notes_on_the_results": {"notes": ["In μΩ cm, the resistivity is 1207 times the transport coupling, λ_tr, over the square of the plasma energy in eV, times 0.95 for how fully 300 K excites the phonons, and times 0.96 for the rest: the current favours the states that scatter least, and the bands change within kT of the Fermi level. The rise with temperature and the value at 77 K are by Ziman's formula, which at 77 K lay 10 to 80% above the full Boltzmann equation in our tests.", "The wire is a square one along a, the best of three directions at right angles, whose walls scatter every electron diffusely. Wires in other directions may differ: in our two tests on cubic metals, they gave up to 7% more in NiAl, and about twice as much in ReO₃.", "The mean free path isn't scaled to the converged plasma energy, and its convergence with the mesh for the Fermi surface wasn't checked. With an eighth of the points on the mesh for the Fermi surface, the resistivity comes out 3% lower, and changes by up to 3% along single directions, and the wire's differs by 7%. The full mesh's density of states is within 3% of the converged one. The phonons' own mesh wasn't refined. At q = (0.5, 0, 0) and q = (0.5, 0, 0.5) in the reciprocal axes of the cell that is given, where a distortion would double the primitive cell, the phonons are merely interpolated, so an instability there could be missed.", "The remaining notes are on the crystal's structure and ground state.", "Another structure of this formula, a measured one (COD 9017842) in space group P6_3/mmc too but with its atoms arranged differently, lies 88 meV per atom below the crystal."]}, "run_times": {"this_property": ["r²SCAN single point (4 atoms, 243 k-points): 5 s on 4 vCPUs (AMD EPYC).", "r²SCAN relaxation (4 atoms, 980 k-points, 6 steps): 10 s on 4 vCPUs (AMD EPYC).", "r²SCAN relaxation (4 atoms, 5,000 k-points, 4 steps): 8 s on 16 vCPUs (AMD EPYC).", "r²SCAN DFPT electron–phonon coupling with its ground state, Boltzmann resistivity and Eliashberg equations (4 atoms, 400 k-points, 50-point q-mesh, 10,800-point fine k- and q-mesh): 40 min on 16 vCPUs (AMD EPYC).", "Together these used 11 vCPU-hours."]}}